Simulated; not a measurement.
{"fragment": "SiH3Cl", "formula": "SiH3Cl", "covered_by": "Ru*, 16 in the cell, or 16.5 a nm²", "face": "CsCl-type RuSi(110)", "about": "Part of a network of reactions for the thermal atomic layer deposition of RuSi on itself. The slab was cut from the crystal at rev-vdW-DF2's lattice (a = 2.931 Å), and is 6.3 Å thick, with its lowest 50% of atoms held and Ru and Si outermost. In rev-vdW-DF2 it had the lowest surface energy of 8 endings of 5 low-index faces that aren't polar, each in its smallest cell, at chemical potentials midway between those of the film's equilibria with its two neighbouring solids. In rev-vdW-DF2's tests of this slab with Cl, CO and an adatom, a finer k-mesh than the energies' moved an energy of adsorption by up to 0.03 eV (1.5%), a wider cell (where the site was the same) by 0.02 eV (1.1%), and more held layers by 0.04 eV (2.2%), where the percentages are of those energies' mean size. The film is taken to be this form of the crystal, though it may grow in another, or be amorphous.", "method": "Plane-wave PAW DFT in our DFT code. rev-vdW-DF2 made the structures and vibrations, from starts that learned potentials proposed, and r²SCAN+rVV10, optB88-vdW and RPBE are single points on those structures. optB88-vdW is close kin to rev-vdW-DF2, so their agreement shows little. RPBE has no dispersion, so it binds large fragments too weakly, to the slab and to each other. A star marks what is adsorbed. Energies are electronic, with no zero-point energy unless they say so. PET-MAD ran with D3 dispersion. The slab is Ru32Si32, with its lowest 32 atoms held, in a cell of 0.97 nm² by 27.5 Å, with a dipole correction. Its k-mesh is 2×2 shifted for structures and 3×3 for energies, which are extrapolated from a Gaussian smearing of 0.2 eV. Each energy had a search for lower electronic states. rev-vdW-DF2's also tested for a magnet, and the other methods have spin only where it found one. But r²SCAN+rVV10, which favours magnets, was tried with spin on this layer in any case. In a bond or a structure the slab's atoms are marked (s) and the layer's (l), and z is from the slab's highest atom under the layer alone. Atoms count as bonded within 1.22 times the sum of their covalent radii plus 0.1 Å, and hollows of different stacking aren't told apart. The layer serves as the surface. Its atoms stay near their places in the lowest arrangement found in which all touch the slab, and none of the slab's moves by over about 1.8 Å. Each energy is taken against that layer alone. Whatever the equation names is added to the whole layer. Whether such a layer would form, or last at a process's temperature, isn't tested here.", "the_layer_alone_in_rev-vdW-DF2": {"copies_by_their_bonds": {"Ru to 2 Ru and 2 Si": 8, "Ru to 2 Ru": 8}, "contacts_of_bonding_length_between_copies": {"Ru–Ru": 44}}, "known_errors": ["Against 9 binding energies of H, O and small molecules on Ru, Rh and Ir, derived from measurements, the mean absolute error was 0.33 eV (29% of the mean size) in rev-vdW-DF2, 0.49 (43%) in r²SCAN+rVV10, 0.33 (29%) in optB88-vdW and 0.29 (25%) in RPBE. In rev-vdW-DF2, all of them were too strong. RPBE's error is mostly that of NH₃ and two alkanes, which it binds too weakly or not at all. In rev-vdW-DF2, 7 differences between them of over 0.2 eV (0.61 on average) were 25% off, and 100% had the right sign. So rev-vdW-DF2 missed our pass mark (0.2 eV and 25%, with differences under 50% off and 85% right in sign). Trends between faces are barely tested. No measured case had a halogen, a precursor or a large ligand, or was on Mo or a compound.", "That check is of clean faces. Among spectators only two values were checked, water's binding among O on Ru and CO's barrier to burning among O on Rh (with 0.44 of a layer, against the measured 0.5), and the mean absolute error was 0.18 eV (20% of the mean size) in rev-vdW-DF2, 0.33 (37%) in r²SCAN+rVV10, 0.18 (21%) in optB88-vdW and 0.27 (30%) in RPBE. These are too few for a pass.", "A lower arrangement may exist. A fragment that is no step's reactant has seldom had such a start.", "Of 161 random states and tops on covered faces, a search twice as long from another seed found one lower by over 0.1 eV for 29 (18%), by 1.12 eV at most, and only a higher one for 25. It found one for 1 of the 2 that had none.", "In 14 random cases with no spin in the narrower cells, VASP's r²SCAN+rVV10 gave the saddles' heights over their two ends within 0.008 eV of this program's on average (1.0% of their mean size), and 0.04 eV at worst."], "search": "The learned potential PET-MAD relaxed 40 starts, and then 16 changes to the lowest. The starts brought the free molecule down onto the layer, so a lower form may lie behind a barrier. Another learned potential relaxed the lowest again, with more starts. DFT relaxed 5 of the proposed structures.", "outcome": "No minimum was found in which it and the layer both stay whole. In rev-vdW-DF2 the lowest of the starts that broke gave SiH2* + Cl* + H*.", "run_times": ["a search for a fragment's layers with the learned potential PET-MAD (84 atoms): 1,444 s on 16 vCPUs (AMD EPYC).", "anneals by molecular dynamics, and relaxations with a learned potential, and not DFT (80 atoms): 125 s on one shared H100.", "relaxations with a learned potential, and not DFT, 2 runs (80 to 85 atoms): 1 to 7 s each on one shared H100.", "rev-vdW-DF2 relaxation of a slab in our DFT code, 9 runs (80 to 85 atoms): 184 to 1,182 s each on 16 vCPUs (AMD EPYC, Intel Xeon).", "rev-vdW-DF2 single point on a slab in our DFT code, with a search for lower electronic states, 3 runs (80 atoms): 50 to 293 s each on 16 vCPUs (AMD EPYC, Intel Xeon).", "a search for a fragment's poses with the learned potential PET-MAD (85 atoms): 413 s on 16 vCPUs (Intel Xeon).", "r²SCAN+rVV10 single point on a slab in our DFT code, with a search for lower electronic states, 2 runs (80 atoms): 472 to 2,840 s each on 16 vCPUs (AMD EPYC, Intel Xeon).", "optB88-vdW single point on a slab in our DFT code, with a search for lower electronic states (80 atoms): 60 s on 16 vCPUs (AMD EPYC).", "RPBE single point on a slab in our DFT code, with a search for lower electronic states (80 atoms): 41 s on 16 vCPUs (AMD EPYC)."]}